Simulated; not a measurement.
{"formula": "RbPSeS2", "space_group": "Immm", "property": "effective masses", "method": {"name": "r²SCAN+rVV10 without spin–orbit coupling or phonons, as the bare bands' conductivity masses, averaged over each edge's carriers at 300 K", "program": "The DFT code and BoltzTraP2 26.3.1", "known_error": "In our tests against HSE06 with spin–orbit coupling, r²SCAN's mean masses were 8% off for the electrons of 12 semiconductors and 13% off for the holes of nine, which were mostly too light."}, "notes": ["A carrier's mass is the harmonic mean over directions.", "The distance to the next band is the least at one k-point, among the states within 0.1 eV of the edge.", "Coordinates of k are in the reciprocal axes of the conventional cell.", "The remaining notes are on the crystal's structure and ground state.", "The gap in r²SCAN+rVV10 is typically 20 to 30% too narrow, by our tests."], "structure": {"cell": {"a": 7.034, "b": 8.296, "c": 9.46}, "sites": [["Rb", "4g", 0, 0.2628, 0], ["P", "4i", 0, 0, 0.3344], ["Se", "4h", 0, 0.2039, 0.5], ["S", "8m", 0.2417, 0, 0.2273]], "relaxed_in": "r²SCAN+rVV10", "starting_structure": "a calculated one, made by putting other elements into a structure from the Materials Project or the Crystallography Open Database and relaxing it with the learned potential PET-OMat"}, "values": {"electron_mass_mₑ": 0.86, "electron_masses_by_direction_mₑ": {"along c": 0.67, "along a": 0.73, "along b": 1.7}, "electron_density_of_states_mass_mₑ": 2.3, "effective_density_of_conduction_states_at_300_K_per_cm3": 8.5e+19, "conduction_bottom_at": "zone-boundary point k = (0, 0.5, 0.5)", "distance_to_the_next_conduction_band_eV": 0.66, "hole_mass_mₑ": 1.3, "hole_masses_by_direction_mₑ": {"along a": 0.75, "along c": 1.4, "along b": 3.3}, "hole_density_of_states_mass_mₑ": 3.1, "effective_density_of_valence_states_at_300_K_per_cm3": 1.4e+20, "valence_top_at": "Γ", "distance_to_the_next_valence_band_eV": 0.0}, "ground_state": {"method": "r²SCAN+rVV10", "program": "dft", "energy_above_hull_meV_per_atom": 7, "magnetic_order": "none"}, "run_times": {"this_property": ["r²SCAN+rVV10 single point with band energies, 2 runs (10 atoms, 45 k-points): 11 s (bands at 33 k-points) and 35 s (bands at 46 k-points) on 4 vCPUs.", "r²SCAN+rVV10 single point with band energies, 4 runs (10 atoms, 45 k-points): from 8 s (bands at 187 k-points) to 12 s (bands at 320 k-points) on 16 vCPUs, summing to 42 s.", "BoltzTraP2, band interpolation and Boltzmann transport (10 atoms, 5 bands, 501 irreducible k-points): 19 s on 4 vCPUs (Intel Xeon).", "Together these used 16 vCPU-minutes."]}}